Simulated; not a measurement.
{"formula": "YMn3Al4O12", "space_group": "Im-3", "property": "altermagnetism and spin splitting", "method": {"name": "r²SCAN+U (U = 1.7 eV on Mn)", "program": "dft", "known_error": "Its classing of a given order agreed with a second analysis for all 137 antiferromagnets in our tests, so it is as sure as the calculated order and structure."}, "notes": ["In the calculated order, spins are opposed in all of the Mn–Mn pairs at 3.59 Å and in none at 5.07 Å. The real crystal's pattern can be another.", "The remaining notes are on the crystal's structure and ground state.", "In our tests on oxides, the gap in r²SCAN with a U missed measured ones by 0.5 eV on average, and was about as often too wide as too narrow.", "r²SCAN+U can choose the wrong magnetic order, or give one to a crystal that really has none."], "values": {"is_altermagnet": false, "largest_spin_moment_within_a_sphere_μB": 3.37}, "structure": {"cell": {"a": 7.174}, "sites": [["Y", "2a", 0, 0, 0], ["Mn", "6b", 0, 0.5, 0.5], ["Al", "8c", 0.25, 0.25, 0.25], ["O", "24g", 0, 0.181, 0.3021]], "relaxed_in": "r²SCAN+U (U = 1.7 eV on Mn)", "starting_structure": "a calculated one from the Open Quantum Materials Database"}, "ground_state": {"method": "r²SCAN+U", "program": "dft", "energy_above_hull_meV_per_atom": 2, "magnetic_order": "antiferromagnetic"}, "notes_on_the_results": {"notes": ["It isn't an altermagnet, since a translation takes one spin's atoms to the other's, which makes the two spins' bands the same at every k-point. None of the orders that were searched is one."]}}